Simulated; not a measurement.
{"formula": "Ti6Ga5Al", "space_group": "C2/m", "property": "optical response and colour of a metal", "method": {"name": "r²SCAN", "program": "dft", "known_error": "In our tests on 21 metals, its reflectance near 633 nm missed the measured one by 4 percentage points in the median, but by 19 to 28 in copper, TiN and AuAl₂, and in an earlier test by 38 in VN."}, "notes": ["The spectrum is that of independent particles, without local fields or spin–orbit coupling. The free electrons' damping isn't calculated, but taken as 0.1 eV. The transitions between bands are smeared by 0.1 eV, and their lifetimes, which would smooth peaks and dips, are left out.", "A reflectance is a flat surface's at normal incidence, and the colour is that of its mirror reflection in daylight. They and ε are means over polarisations. The film is free-standing and has that mean ε, and the sunlight is AM1.5G. The sphere is far smaller than the wavelength, and a value for a range is a mean over photon energy.", "The lowest plasmon is taken as the first energy at which ε₁ rises through zero with an ε₂ under 2, or under 5 if that zero is sharp. The strongest peak of energy loss can lie far higher. Over 8 eV ε₁ often grazes zero, so the plasmon can be many eV wide, and another zero could have counted. Its energy hasn't been tested against measurement."], "values": {"unscreened_plasma_energy_of_free_electrons_eV": 4.55, "least_unscreened_plasma_energy_over_polarisations_eV": 4.0, "polarisation_of_plasmon_and_onset": "in the direction in which the crystal conducts best", "lowest_plasmon_eV": 15.95, "interband_onset_eV": null, "reflectance_percent": {"450 nm": 47, "550 nm": 47, "633 nm": 49, "650 nm": 49}, "permittivity_at_633_nm": {"ε1": 2.5, "ε2": 17}, "interband_ε2": {"0.5 eV": 28, "0.75 eV": 20, "1 eV": 19, "1.25 eV": 21, "1.5 eV": 20, "2 eV": 17, "3 eV": 14, "5 eV": 14}, "colour_CIELAB": {"L*": 74, "a*": 1, "b*": 1, "C*": 1}, "sunlight_absorbed_by_an_opaque_piece_percent": 46, "daylight_through_a_10_nm_film_percent": 27, "width_of_hyperbolic_range_eV": 0.0, "absorption_of_a_small_sphere_in_water_um2_per_um3": {"400 to 700 nm": 15, "700 to 1350 nm": 6.6}, "mean_interband_ε2_from_800_to_2500_nm": 21}, "structure": {"cell": {"a": 13.722, "b": 5.586, "c": 4.86, "beta": 90.25}, "sites": [["Ti", "4g", 0, 0.249, 0], ["Ti", "8j", 0.1676, 0.2495, 0.3307], ["Ga", "2c", 0, 0, 0.5], ["Ga", "4i", 0.1662, 0, 0.8316], ["Ga", "4i", 0.3352, 0, 0.171], ["Al", "2d", 0, 0.5, 0.5]], "relaxed_in": "r²SCAN", "starting_structure": "a calculated one from the Alexandria database"}, "ground_state": {"method": "r²SCAN", "program": "dft", "energy_above_hull_meV_per_atom": 2, "magnetic_order": "none"}, "notes_on_the_results": {"notes": ["The free electrons' plasma energy is 4.55 eV (4.8 along b, 4.8 at 37° from a and 4.0 at 37° from c). The plasmon is given for light polarised in the direction in which the crystal conducts best. That polarisation's ε₁ first rises through zero at 1.23 eV, but with an ε₂ of 19 that is too damped to count as a plasmon. The lowest zero that is sharp, or has little loss, is the plasmon at 15.95 eV.", "Up to 8 eV, the mean ε₂ of the transitions between bands has a local peak of 15 at 5.9 eV. For light polarised in the direction in which the crystal conducts best, the ε₂ of the transitions between bands is already over 1 at 0.3 eV, the lowest energy that is looked at, so no onset is given. A clear window, in which it stays under 1 just above the plasmon, is looked for only where the plasmon lies under 5 eV.", "Between 0.5 and 5 eV, a small sphere of it in water absorbs with its most prominent peak at 4.32 eV, where its cross-section for each volume is 38 μm² per μm³ and ε is 1.3 + 8.4i for the polarisation that absorbs most. The sphere's plasmon needs ε₁ near −3.5 and a small ε₂.", "From 5.37 eV to 6.16 eV, ε₁ is negative for one polarisation and positive for another, and that is the widest of several such stretches. But to count as hyperbolic it has to be larger in size than ε₂ in both, and no such range is 0.05 eV wide. Within that stretch it comes nearest at 5.86 eV, where ε is −4.0 + 17i along b and 2.8 + 12i at 36° from c."]}, "run_times": {"this_property": ["r²SCAN single point with independent-particle optics (12 atoms, 336 k-points, 168-point k-mesh for the optics, 159 bands, k·p interpolation between the k-points): 66 s on 16 vCPUs (AMD EPYC)."]}}